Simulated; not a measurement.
{"formula": "RhPtGe2", "space_group": "Pmn2_1", "property": "plasma frequency and Fermi velocity", "method": {"name": "r²SCAN", "program": "The DFT code and BoltzTraP2 26.3.1", "known_error": "In our tests on 28 metals, its plasma frequencies missed the measured ones by 13% in the median and were mostly too high, most of all in the magnets Fe and FeSn, at 1.7 and 2.6 times the measured."}, "notes": ["BoltzTraP2 interpolated the bands from 275 irreducible k-points. The sums over the Fermi surface are at 300 K, without spin–orbit coupling. The plasma frequency is Drude's, unscreened. All electrons are taken to have one mean free path λ, which isn't calculated. Correlations that make electrons heavier are left out."], "values": {"plasma_frequency_eV": 3.84, "rms_fermi_velocity_1e5_m_per_s": 7.94, "resistivity_times_mean_free_path_1e-16_ohm_m2": 26.9, "lowest_plasma_frequency_eV": 2.72, "highest_plasma_frequency_eV": 5.24, "resistivity_times_mean_free_path_along_best_axis_1e-16_ohm_m2": 14.7, "resistivity_times_mean_free_path_along_worst_axis_1e-16_ohm_m2": 53.7}, "structure": {"cell": {"a": 3.629, "b": 5.554, "c": 6.24}, "sites": [["Rh", "2a", 0, 0.2505, 0], ["Pt", "2a", 0, 0.7481, 0.1002], ["Ge", "2a", 0, 0.0597, 0.3799], ["Ge", "2a", 0, 0.5639, 0.7167]], "relaxed_in": "r²SCAN", "starting_structure": "a calculated one from the Open Quantum Materials Database"}, "ground_state": {"method": "r²SCAN", "program": "dft", "energy_above_hull_meV_per_atom": 0, "magnetic_order": "none"}, "notes_on_the_results": {"notes": ["The plasma frequency is 5.24 eV along a, 3.05 along c and 2.72 along b, with a root mean square of 3.84. On their own k-mesh, these sums have 0.14 states per eV and atom at the Fermi level.", "The resistivity times λ is 14.7 × 10⁻¹⁶ Ω m² along a, 40.3 along c and 53.7 along b, with a harmonic mean of 26.9."]}, "run_times": {"this_property": ["r²SCAN single point with band energies (8 atoms, 360 k-points, bands at 105 k-points): 28 s on 4 vCPUs (AMD EPYC).", "r²SCAN single point with band energies, 2 runs (8 atoms, 360 k-points): 16 s (bands at 320 k-points) and 21 s (bands at 275 k-points) on 16 vCPUs (AMD EPYC).", "BoltzTraP2, band interpolation and Boltzmann transport, 2 runs (8 atoms, 5 bands): 6 s (105 irreducible k-points) and 7 s (275 irreducible k-points) on 4 vCPUs (AMD EPYC).", "Together these used 13 vCPU-minutes."]}}